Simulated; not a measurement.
{"formula": "Rh2IrAu", "space_group": "P4/mmm", "property": "Bader charges", "method": {"name": "r²SCAN, with Bader's analysis of the density", "program": "our DFT code", "known_error": "In our tests on over 100 crystals, our DFT code's and VASP's mean charges of an element differed by 0.01 e in the median, and by about 0.3 e at most, in perchlorates, where our DFT code's match a calculation with all the electrons."}, "notes": ["A Bader charge is not an oxidation state: in a salt it's usually smaller, and in an alloy it also counts how the atoms share the space.", "Our own script averages the atoms' charges, and gives any maximum of the density on a bond between two like atoms of a non-metal or metalloid to those atoms.", "Electrons between the atoms, as in an electride, count as an atom's unless the density has a maximum there.", "The values leave out spin–orbit coupling."], "values": {"mean_charges_e": {"Rh": 0.1, "Ir": -0.03, "Au": -0.18}, "mean_basin_volumes_Å3": {"Rh": 13.8, "Ir": 14.7, "Au": 16.7}}, "structure": {"cell": {"a": 2.747, "c": 7.828}, "sites": [["Rh", "2g", 0, 0, 0.2319], ["Ir", "1c", 0.5, 0.5, 0], ["Au", "1d", 0.5, 0.5, 0.5]], "relaxed_in": "r²SCAN", "starting_structure": "a calculated one from the Alexandria database"}, "ground_state": {"method": "r²SCAN", "program": "our DFT code", "energy_above_hull_meV_per_atom": 72, "magnetic_order": "none"}, "run_times": {"this_property": ["Our DFT code, r²SCAN single point with Bader charges (4 atoms, 3,468 k-points): 24 s on 4 vCPUs (Intel Xeon)."]}}